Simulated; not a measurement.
{"formula": "C11H11NO3", "space_group": "P-1", "property": "band gap under pressure", "method": {"name": "r²SCAN+rVV10, from cells of slightly less and more volume with the shape and atoms relaxed, at 0 K", "program": "dft", "known_error": "In our tests of r²SCAN on nine mostly stiff crystals without moments, the gap's dE/d ln V was on average 1.0 eV from the measured one and its dE/dP 7 meV per GPa, though a soft crystal's error per GPa can be many times that."}, "notes": ["Its molecules, chains or layers are only weakly bound to one another, so the modulus, and any slope per GPa, is rough.", "The remaining notes are on the crystal's structure and ground state.", "In a crystal of molecules, the gap in r²SCAN+rVV10 was typically 35 to 45% narrower than by G₀W₀ in our tests."], "caution": "Some of these results are doubtful; see the notes after them.", "values": {"gap_slope_with_pressure_meV_per_GPa": -59.7, "gap_slope_with_log_volume_eV": 0.75, "least_direct_gap_slope_with_log_volume_eV": 0.92, "hydrostatic_bulk_modulus_GPa": 12.5}, "structure": {"cell": {"a": 5.586, "b": 8.877, "c": 10.276, "alpha": 102.25, "beta": 102.64, "gamma": 100.64}, "sites": [["C", "2i", 0.0043, 0.2407, 0.0075], ["C", "2i", 0.055, 0.4384, 0.7429], ["C", "2i", 0.0504, 0.7132, 0.1204], ["C", "2i", 0.0904, 0.1266, 0.2393], ["C", "2i", 0.1016, 0.7978, 0.4564], ["C", "2i", 0.1574, 0.9207, 0.8535], ["C", "2i", 0.1798, 0.6903, 0.3424], ["C", "2i", 0.2411, 0.2881, 0.0987], ["C", "2i", 0.2378, 0.7734, 0.2369], ["C", "2i", 0.2827, 0.2265, 0.2147], ["C", "2i", 0.3874, 0.6188, 0.4086], ["H", "2i", 0.0538, 0.1536, 0.5876], ["H", "2i", 0.044, 0.729, 0.5256], ["H", "2i", 0.1181, 0.0773, 0.3275], ["H", "2i", 0.2628, 0.8962, 0.5172], ["H", "2i", 0.3153, 0.5472, 0.4722], ["H", "2i", 0.3628, 0.9006, 0.0381], ["H", "2i", 0.3928, 0.3661, 0.078], ["H", "2i", 0.3999, 0.8701, 0.2535], ["H", "2i", 0.4529, 0.5451, 0.3315], ["H", "2i", 0.4516, 0.2862, 0.5249], ["H", "2i", 0.4714, 0.2593, 0.2838], ["O", "2i", 0.1329, 0.4126, 0.8708], ["O", "2i", 0.17, 0.5464, 0.7109], ["O", "2i", 0.3422, 0.0119, 0.838], ["N", "2i", 0.1853, 0.8604, 0.9677]], "relaxed_in": "r²SCAN+rVV10", "starting_structure": "a measured one from the Crystallography Open Database"}, "ground_state": {"method": "r²SCAN+rVV10", "program": "dft", "energy_above_hull_meV_per_atom": 193, "band_gap_eV": 2.55, "magnetic_order": "none"}, "notes_on_the_results": {"notes": ["With 2% less and more volume (steps of 0.02 in ln V), and the shape and atoms relaxed, the pressure changes by +0.28 and −0.23 GPa, which is a bulk modulus of 12.5 GPa. Each 1% of volume changes a by 0.34%, b by 0.41% and c by 0.19%, and the angles too.", "The r²SCAN+rVV10 gap changes by −15 meV when squeezed and by +15 meV when stretched, so dE/d ln V is 0.75 eV and dE/dP is −59.7 meV per GPa.", "The least direct gap changes by −18 meV when squeezed and by +18 meV when stretched, so its dE/d ln V is 0.92 eV and its dE/dP is −73.1 meV per GPa.", "A slope of under 1 eV in the volume is within the method's error, so even its sign is unsure."]}, "run_times": {"this_property": ["r²SCAN+rVV10 relaxation in a fixed cell, 11 runs (52 atoms, 96 k-points): from 32 s (1 step) to 2.0 min (10 steps) on 16 vCPUs (Intel Xeon), summing to 14 min.", "r²SCAN+rVV10 single point with band energies, 3 runs (52 atoms, 24 k-points): from 25 s (bands at 79 k-points) to 38 s (bands at 82 k-points) on 16 vCPUs (Intel Xeon), summing to 88 s.", "Together these used 4.2 vCPU-hours."]}}